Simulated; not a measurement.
{"formula": "Cu2CdSiSe3S", "space_group": "Cm", "property": "point defect", "of": {"defect": "Mg on Cu's site"}, "method": {"name": "r²SCAN supercell at one k-point, searched from several starting structures in PBEsol, corrected for its size, and set against HSE06's band edges", "program": "VASP 6.6.1, with our DFT code for the band edges and the permittivity, and pydefect 0.10.1 for the correction"}, "notes": ["Charges from +1 to −1 were calculated, in a supercell of 48 atoms whose images lie 10.4 Å apart. There, at one mean-value k-point, away from Γ, VASP relaxed ten defect structures with PBEsol, and then, with r²SCAN, the best at each charge that the defect held. A relaxation stops, often at its first step in the second functional, once it is predicted to gain under 4 meV more in the first or 8 meV in the second, and that gain is counted. One that runs out of steps may have up to 50 meV left. The size correction (after Kumagai and Oba) uses a static permittivity of 10.1 to 11.2 by axis.", "Only the nearest neighbours are listed, so longer bonds may be left out.", "The remaining notes are on the crystal's structure and ground state.", "r²SCAN puts Cu's and Ag's filled d levels too high, so such a compound's gap is typically 0.6 to 1.1 eV too narrow, and can close."], "caution": "Some of these results are doubtful; see the notes after them.", "structure": {"cell": {"a": 7.996, "b": 8.022, "c": 6.658, "beta": 126.3}, "sites": [["Cu", "4b", 0, 0.2357, 0], ["Cd", "2a", 0.4883, 0, 0.4791], ["Si", "2a", 0.9994, 0, 0.4806], ["Se", "2a", 0.6423, 0, 0.2172], ["Se", "4b", 0.1274, 0.2235, 0.7484], ["S", "2a", 0.0897, 0, 0.2321]], "relaxed_in": "r²SCAN", "starting_structure": "a calculated one from the Open Quantum Materials Database"}, "values": {"host_band_gap_eV": 1.67, "stable_charges": [1, 0], "further_charges_may_be_stable": true, "transition_levels": [{"charges": "+1/0", "above_valence_band_eV": 1.66, "below_conduction_band_eV": 0.02, "kind": "shallow donor"}], "formation_energy_with_fermi_level_at_valence_band_top_eV": {"+1": -0.04, "0": 1.62}, "formation_energy_with_fermi_level_in_mid_gap_eV": 0.8, "growth_for_these_energies": {"favours_the_defect": "most", "chemical_potentials_from_elements_at_0_K_eV": {"Mg": -2.49, "Cu": -0.01}, "in_equilibrium_with": ["the phases into which the crystal would decompose, in its place", "solid CdSe from the Materials Project", "solid Cu₄Si from our own calculations", "solid Cd₄SiSe₆ from the Materials Project", "solid Cu₅Si₂S₇ (structure by analogy)", "solid Cu₂CdSiSe₄ from the Materials Project", "solid Mg₂SiS₄ from the Materials Project"]}}, "ground_state": {"method": "r²SCAN", "program": "our DFT code", "energy_above_hull_meV_per_atom": 7, "magnetic_order": "none"}, "notes_on_the_results": {"notes": ["Aligned by the mean electrostatic potential, HSE06's valence-band top lies 0.62 eV below r²SCAN's, and its conduction-band bottom 0.14 eV above r²SCAN's, whose gap is 0.92 eV with the supercell's settings. Unless it is said below, a deep level stays put while those edges move, so its depth changes by that edge's shift.", "The level (+1/0) is shallow: no deeper state of its electron was found by a search that began in PBEsol, and a hydrogen-like model with a calculated band mass of 0.16 free-electron masses binds it by roughly 0.018 eV.", "At a charge of +1, it has 1 S at 2.43 Å and 3 Se at 2.53 Å, where Cu had 1 S at 2.27 Å and 3 Se at 2.43 Å.", "These energies put the crystal 7 meV per atom above its competing phases of other formulas, which is within the functional's error, so it is taken as level with them, which narrows the chemical potentials' range or fixes them.", "At a charge of −1 the extra electrons spread widely from each of the search's usual starting structures that settled in PBEsol, whose conduction band lies too low. So four distorted starting structures were relaxed again at a k-point where that band lies 0.35 eV higher. None gave a settled structure with those electrons localised in the gap. A DX centre isn't ruled out.", "With the Fermi level less than 0.04 eV above the valence-band top its energy is below zero, so it would form until it had pushed the Fermi level back."], "on_the_method": {"known_error": "Twenty donors' levels were 0.15 eV from measured ones on average, but the seven deeper than 0.1 eV were 0.4 off and the worst 1.4; formation energies were 0.5 eV off for Schottky and Frenkel pairs, nearly all in halides, and a like calculation of neutral oxygen vacancies was 0.8 eV off."}}, "run_times": {"this_property": ["Our DFT code, r²SCAN single point (8 atoms, 60 k-points): 9 s on 4 vCPUs (AMD EPYC).", "Our DFT code, HSE06 single point with band energies (8 atoms, 100 k-points, bands at 2 k-points): 2.0 min on 16 vCPUs (Intel Xeon).", "Our DFT code, r²SCAN single point with band energies (8 atoms, 5×5×5 k-mesh, bands at 4 k-points): 28 s on 4 vCPUs (Intel Xeon).", "Our DFT code, r²SCAN DFPT Γ-point phonons, permittivity and Born charges with their ground state (8 atoms, 128 k-points, 432-point k-mesh for the density and further k-points of its own for the field's response): 2.2 min on 16 vCPUs (AMD EPYC).", "pydefect, finite-size charge corrections, 9 runs: 2 to 4 s each on 4 vCPUs (Intel Xeon), summing to 25 s.", "Its runs, timed or not, include those on the perfect crystal, and any on an element, but not those behind its hull of competing phases."]}}